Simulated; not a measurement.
{"formula": "LaTe2", "space_group": "P4/nmm", "property": "surface energy and work function", "of": {"face": "(1 1 1)", "termination": "La, with Te at 0.28 Å beneath it as cut"}, "method": {"name": "r²SCAN+rVV10 on a slab", "program": "dft", "known_error": "In our r²SCAN tests, work functions were 0.2 eV too low on average and up to 0.7 (37 faces of 16 crystals), and five elements' mean surface energies within 21% of measurement; compounds' are untested."}, "notes": ["The surface stress is rough: in our test on one face of a metal, it went from 0.8 to 1.9 N/m with the mesh and the thickness.", "The cut breaks 12.7 La–Te (3.33 to 3.39 Å) and 3.2 Te–Te (3.22 Å) bonds per nm², for the two new faces together.", "The slab is bare and stoichiometric. A learned potential (PET-OMat) chose its cut and starting positions, from which r²SCAN+rVV10 relaxed it. A reconstruction may have been missed, and no other thickness was tried.", "The values leave out spin–orbit coupling.", "The remaining notes are on the crystal's structure and ground state.", "A measured crystal that otherwise matches it is reported with a distortion to a lower symmetry, which the calculated one lacks."], "caution": "Some of these results are doubtful; see the notes after them.", "values": {"surface_energy_J_per_m2": 0.54, "work_function_eV": 4.19, "tensile_surface_stress_averaged_over_directions_N_per_m": 1.1, "outer_atoms_move_out_from_slab_middle_A": {"La": -0.33}}, "structure": {"origin_choice": 2, "cell": {"a": 4.551, "c": 9.216}, "sites": [["La", "2c", 0.25, 0.25, 0.2731], ["Te", "2a", 0.75, 0.25, 0], ["Te", "2c", 0.25, 0.25, 0.6334]], "relaxed_in": "r²SCAN+rVV10", "starting_structure": "a calculated one from the Materials Project", "slab": {"atoms": 30, "thickness_A": 15.2, "surface_cell": {"a": 6.44, "b": 10.28, "gamma": 71.8}}}, "ground_state": {"method": "r²SCAN+rVV10", "program": "dft", "energy_above_hull_meV_per_atom": 0, "magnetic_order": "none"}, "notes_on_the_results": {"notes": ["The final run, on a finer mesh than the relaxation's, leaves forces of up to 0.12 eV/Å, so the moves are rough."]}, "run_times": {"this_property": ["The learned potential PET-OMat, first guess at the structure, which DFT may not use (6 atoms): 10 s on 4 vCPUs (AMD EPYC).", "The learned potential PET-OMat, screening and relaxations of candidate slabs, 3 runs (at most 112 atoms): from 26 s (1 face) to 3.3 min (12 faces) on 16 vCPUs (AMD EPYC), summing to 4.4 min.", "r²SCAN+rVV10 relaxation in a fixed cell, 4 runs (cell with vacuum): from 9 s (12 atoms, 64 k-points, 4 steps) to 88 s (36 atoms, 16 k-points, 6 steps) on 16 vCPUs (AMD EPYC), summing to 2.9 min.", "r²SCAN+rVV10 single point, 7 runs: from 9 s (6 atoms, 1,152 k-points) to 85 s (36 atoms, 36 k-points, cell with vacuum) on 16 vCPUs (AMD EPYC), summing to 4.3 min.", "r²SCAN+rVV10 single point (6 atoms, 1,080 k-points): 35 s on 4 vCPUs (AMD EPYC).", "r²SCAN+rVV10 single point with band energies (36 atoms, 36 k-points, bands at 14 k-points, cell with vacuum): 1.9 min on 16 vCPUs (AMD EPYC).", "Together these used 3.7 vCPU-hours.", "These runs were for 4 cuts of its faces together."]}}